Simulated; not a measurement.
{"material": "amorphous HfO₂ on Si₃Ge", "family": "amorphous insulators on silicon, germanium and other cubic channels", "design": {"channel": "Si3Ge", "host": "Hf", "guest": null, "share": 0.5, "nitrogen": 0}, "what": "one periodic stack of amorphous HfO₂ and Si₃Ge(001), with two interfaces", "formula": "Hf38Ge24O92Si64", "method": "A stack is periodic, with two abrupt interfaces on Si₃Ge(001), and has no native oxide, interlayer, hydrogen or fixed charge. The insulator has just enough extra anions to take the electrons of the faces' cut bonds. The channel is an unstrained, ordered cell of eight atoms, and not a random alloy. The insulator was melted and quenched between the faces by the learned potential PET-MAD, with every mass set to 25 u, under restraints that keep the channel whole, its back bonds free of anions, the anions apart and the film unpolarised. Then r²SCAN relaxed it for up to about eight steps at one k-point, with the channel's inner planes held, and lined up the two sides by the potentials at their atoms. The insulator's edges are medians over 6 cells of the glass alone, which PET-MAD quenched and r²SCAN relaxed. They are from PBE0 with 1/ε∞ of exact exchange, in one snapshot of PET-MAD's zero-point and 300 K vibrations. The channel's edges are HSE06's at r²SCAN's lattice, with the valence edge raised as spin–orbit coupling raises r²SCAN's. The code is our DFT code, but for the channel's lattice and spin–orbit shift and the glass's ε∞, which are VASP's.", "check_against_measurements": {"summary": "This method failed its check, against internal photoemission from one group on 12 channels and photoemission from seven groups on silicon. Between channels, a change in the insulator's conduction edge over the channel's valence edge was 0.68 eV off (root mean square), where 0.5 was allowed and predicting no change gives 0.70. A change of insulator was 0.69 eV off for electrons, against 0.64, and 0.87 for holes, against 0.92. Without silica, both were about twice as far off as predicting no change. Against internal photoemission, the conduction edges of insulators other than silica lay 0.5 eV too low on silicon, on average, and 0.5 eV too high on germanium. Barriers for holes were 0.7 eV too high on average, and Al₂O₃'s and HfO₂'s on silicon 0.9 to 2.3 eV too high. Nine of the alloy channels weren't compared, SiGe among them. The channel's gap, which the barrier for electrons subtracts, is unchecked, as are the density, the permittivity and the bonds.", "properties": {}}, "caveats": ["The potential feels no long-range field, and it sets where the ions near the interface end up, and so the interface's dipole. Melting eight pairs again in r²SCAN moved their mean barriers by up to 0.7 eV, and the standard errors leave that out.", "A stack has a gap if r²SCAN gives it over 0.3 eV at its one k-point. The others are averaged in, and the mean is unsound if they are the majority.", "By our own rule, a cell is partly crystallised if its cations' strongest Bragg peak is over half a perfect crystal's. Glassy ones have 0.15 to 0.4 of it, and some lie between.", "The hybrid's gaps of these glasses can miss those of real films by about 2 eV either way. Silica's is 9.9 eV against a measured 8.9 (Afanas'ev and Stesmans, 2000)."], "against_photoemission": "This very pair wasn't compared. In the check's HfO₂ on Si, the insulator's conduction edge over the channel's valence edge is 0.65 eV below the median of 3 series of measurements (whose values span 0.1 eV), and the barrier for holes is 1.12 eV above the median of 6 series of measurements (whose values span 0.6 eV). This design may miss by another amount.", "this_stack": {"electron_barrier_ev": 1.988, "hole_barrier_ev": 3.328, "r2scan_gap_at_one_k_point_ev": 0.537}, "mean_of_all_stacks": {"electron_barrier_ev": 1.704, "hole_barrier_ev": 3.613, "percent_with_a_gap": 100.0}, "partly_crystallised": false, "strongest_bragg_peak_of_the_cations": 0.288, "mean_atom_of_the_channel_faces": {"bonds_to_insulator_anions": 2.0, "bonds_to_insulator_cations": 0.0, "bonds_along_the_face": 0.0, "share_with_under_four_bonds": 0.062}, "largest_force_left_ev_angstrom": 0.095, "quench_ps": 13.8, "structure_from_learned_potential": {"lattice_angstrom": [[10.99, 0.0, 0.0], [0.0, 10.99, 0.0], [0.0, 0.0, 30.046]], "sites_fractional": [["Si", 0.0253, 0.0488, 0.4557], ["Si", 0.2439, 0.2372, 0.467], ["Si", 0.0267, 0.5309, 0.4668], ["Si", 0.2362, 0.7365, 0.4632], ["Si", 0.5308, 0.0311, 0.4581], ["Si", 0.7321, 0.2334, 0.453], ["Si", 0.5297, 0.5311, 0.4647], ["Si", 0.7382, 0.7363, 0.4636], ["Ge", 0.1321, 0.381, 0.4198], ["Si", 0.3806, 0.1353, 0.4155], ["Ge", 0.1262, 0.8818, 0.4171], ["Si", 0.3819, 0.6319, 0.4173], ["Ge", 0.6185, 0.3818, 0.4139], ["Si", 0.8816, 0.1387, 0.408], ["Ge", 0.6318, 0.8778, 0.4152], ["Si", 0.8834, 0.6322, 0.4175], ["Si", 0.0079, 0.2633, 0.3662], ["Ge", 0.257, 0.0037, 0.3683], ["Si", 0.002, 0.7544, 0.3684], ["Ge", 0.2561, 0.504, 0.3691], ["Si", 0.4987, 0.2549, 0.3665], ["Ge", 0.7565, 0.0016, 0.3659], ["Si", 0.5017, 0.7545, 0.3682], ["Ge", 0.7565, 0.5041, 0.3685], ["Si", 0.1236, 0.1264, 0.3201], ["Si", 0.3764, 0.3736, 0.3201], ["Si", 0.1236, 0.6264, 0.3201], ["Si", 0.3764, 0.8736, 0.3201], ["Si", 0.6236, 0.1264, 0.3201], ["Si", 0.8764, 0.3736, 0.3201], ["Si", 0.6236, 0.6264, 0.3201], ["Si", 0.8764, 0.8736, 0.3201], ["Si", 0.9986, 0.0014, 0.2753], ["Si", 0.2514, 0.2486, 0.2753], ["Si", 0.9986, 0.5014, 0.2753], ["Si", 0.2514, 0.7486, 0.2753], ["Si", 0.4986, 0.0014, 0.2753], ["Si", 0.7514, 0.2486, 0.2753], ["Si", 0.4986, 0.5014, 0.2753], ["Si", 0.7514, 0.7486, 0.2753], ["Ge", 0.1236, 0.3736, 0.2296], ["Si", 0.3764, 0.1264, 0.2296], ["Ge", 0.1236, 0.8736, 0.2296], ["Si", 0.3764, 0.6264, 0.2296], ["Ge", 0.6236, 0.3736, 0.2296], ["Si", 0.8764, 0.1264, 0.2296], ["Ge", 0.6236, 0.8736, 0.2296], ["Si", 0.8764, 0.6264, 0.2296], ["Si", 0.9986, 0.2486, 0.1829], ["Ge", 0.2514, 0.0014, 0.1829], ["Si", 0.9986, 0.7486, 0.1829], ["Ge", 0.2514, 0.5014, 0.1829], ["Si", 0.4986, 0.2486, 0.1829], ["Ge", 0.7514, 0.0014, 0.1829], ["Si", 0.4986, 0.7486, 0.1829], ["Ge", 0.7514, 0.5014, 0.1829], ["Si", 0.1236, 0.1264, 0.1372], ["Si", 0.3764, 0.3736, 0.1372], ["Si", 0.1236, 0.6264, 0.1372], ["Si", 0.3764, 0.8736, 0.1372], ["Si", 0.6236, 0.1264, 0.1372], ["Si", 0.8764, 0.3736, 0.1372], ["Si", 0.6236, 0.6264, 0.1372], ["Si", 0.8764, 0.8736, 0.1372], ["Si", 0.0011, 0.9991, 0.0934], ["Si", 0.2491, 0.2476, 0.09], ["Si", 0.0029, 0.4933, 0.09], ["Si", 0.2519, 0.749, 0.0924], ["Si", 0.5022, 0.994, 0.095], ["Si", 0.752, 0.2524, 0.0917], ["Si", 0.4993, 0.5027, 0.0914], ["Si", 0.7509, 0.7457, 0.0925], ["Ge", 0.1127, 0.3537, 0.0385], ["Si", 0.3879, 0.1212, 0.0503], ["Ge", 0.1222, 0.876, 0.0464], ["Si", 0.39, 0.6401, 0.0477], ["Ge", 0.6254, 0.3764, 0.0427], ["Si", 0.8773, 0.1213, 0.05], ["Ge", 0.6131, 0.859, 0.0486], ["Si", 0.8805, 0.6293, 0.0464], ["Si", 0.9736, 0.2158, 0.9904], ["Ge", 0.2726, 0.9878, 0.0022], ["Si", 0.0215, 0.7317, 0.0012], ["Ge", 0.2479, 0.5144, 0.0067], ["Si", 0.5315, 0.213, 0.0037], ["Ge", 0.7369, 0.9999, 0.0081], ["Si", 0.4897, 0.7911, 0.9865], ["Ge", 0.7596, 0.5135, 0.9947], ["O", 0.5095, 0.0017, 0.5964], ["O", 0.365, 0.2942, 0.7245], ["O", 0.2253, 0.0507, 0.6565], ["O", 0.5412, 0.9011, 0.9511], ["Hf", 0.3798, 0.914, 0.9038], ["O", 0.6735, 0.099, 0.7485], ["O", 0.6433, 0.9395, 0.8153], ["O", 0.2729, 0.7426, 0.9042], ["O", 0.8085, 0.9609, 0.6022], ["O", 0.5176, 0.8069, 0.8768], ["O", 0.0058, 0.757, 0.9489], ["O", 0.43, 0.485, 0.7719], ["Hf", 0.8553, 0.5801, 0.8763], ["O", 0.8691, 0.304, 0.7415], ["Hf", 0.6273, 0.1363, 0.6072], ["O", 0.5683, 0.3928, 0.6982], ["Hf", 0.6178, 0.6151, 0.5915], ["Hf", 0.8527, 0.3812, 0.547], ["O", 0.9457, 0.7021, 0.696], ["Hf", 0.686, 0.8945, 0.9066], ["O", 0.8021, 0.3078, 0.4912], ["Hf", 0.8016, 0.2312, 0.8977], ["O", 0.5004, 0.7785, 0.7758], ["O", 0.6256, 0.3164, 0.7861], ["Hf", 0.1349, 0.1014, 0.901], ["O", 0.7859, 0.9159, 0.961], ["O", 0.1339, 0.1362, 0.4762], ["O", 0.1302, 0.6373, 0.4854], ["O", 0.4834, 0.4822, 0.5125], ["O", 0.2658, 0.7924, 0.5973], ["O", 0.0198, 0.9098, 0.6562], ["O", 0.4611, 0.0684, 0.877], ["O", 0.9862, 0.3233, 0.5948], ["O", 0.4662, 0.4333, 0.896], ["O", 0.8615, 0.2717, 0.9608], ["O", 0.4805, 0.9228, 0.7133], ["O", 0.7267, 0.7075, 0.6334], ["Hf", 0.4208, 0.2447, 0.8981], ["Hf", 0.1449, 0.9364, 0.6065], ["O", 0.3791, 0.2954, 0.8324], ["O", 0.2732, 0.5217, 0.9467], ["Hf", 0.8482, 0.8262, 0.6558], ["O", 0.7536, 0.7434, 0.8733], ["O", 0.8102, 0.3967, 0.8699], ["Hf", 0.1711, 0.6716, 0.5616], ["O", 0.0182, 0.703, 0.8669], ["O", 0.0107, 0.9961, 0.8553], ["O", 0.2283, 0.2654, 0.9035], ["O", 0.2607, 0.5013, 0.6677], ["Hf", 0.6055, 0.7187, 0.8249], ["Hf", 0.8359, 0.133, 0.7161], ["O", 0.486, 0.5019, 0.6082], ["O", 0.0056, 0.8242, 0.7841], ["O", 0.7395, 0.5027, 0.5656], ["O", 0.0958, 0.6126, 0.6217], ["O", 0.9836, 0.2148, 0.8837], ["Hf", 0.1239, 0.6303, 0.9185], ["Hf", 0.28, 0.5796, 0.7947], ["Hf", 0.3418, 0.8426, 0.7443], ["Hf", 0.633, 0.9027, 0.7476], ["Hf", 0.9827, 0.1372, 0.8141], ["Hf", 0.9162, 0.1553, 0.6131], ["O", 0.2299, 0.9583, 0.869], ["O", 0.1179, 0.6159, 0.993], ["O", 0.2248, 0.5344, 0.8603], ["Hf", 0.1444, 0.6466, 0.6903], ["O", 0.9891, 0.3354, 0.8102], ["O", 0.6415, 0.1244, 0.9878], ["O", 0.0223, 0.0475, 0.5776], ["Hf", 0.4151, 0.8829, 0.5549], ["O", 0.776, 0.9261, 0.7022], ["O", 0.4535, 0.2599, 0.9625], ["O", 0.9369, 0.0059, 0.4957], ["O", 0.6374, 0.6309, 0.4762], ["O", 0.722, 0.0629, 0.8887], ["Hf", 0.0564, 0.3746, 0.7434], ["Hf", 0.3951, 0.3936, 0.5612], ["Hf", 0.1301, 0.3701, 0.8572], ["O", 0.0571, 0.1211, 0.9631], ["O", 0.6038, 0.2619, 0.8716], ["Hf", 0.5405, 0.2264, 0.7227], ["O", 0.5064, 0.1536, 0.6624], ["O", 0.9776, 0.4866, 0.5152], ["O", 0.7922, 0.7906, 0.5104], ["O", 0.7365, 0.7461, 0.7693], ["O", 0.7743, 0.2145, 0.5741], ["O", 0.4446, 0.6075, 0.8387], ["Hf", 0.9125, 0.6917, 0.7618], ["O", 0.3211, 0.647, 0.7275], ["O", 0.9855, 0.1377, 0.6748], ["O", 0.1309, 0.2088, 0.7404], ["O", 0.0929, 0.5784, 0.7512], ["O", 0.9602, 0.0464, 0.7556], ["O", 0.2782, 0.0395, 0.945], ["O", 0.2735, 0.296, 0.6115], ["O", 0.2386, 0.5023, 0.5669], ["Hf", 0.2905, 0.1999, 0.78], ["O", 0.6375, 0.1297, 0.4737], ["Hf", 0.4031, 0.6013, 0.9063], ["O", 0.1611, 0.1776, 0.8307], ["Hf", 0.3584, 0.1351, 0.6182], ["O", 0.2844, 0.7764, 0.5133], ["O", 0.3491, 0.846, 0.9835], ["Hf", 0.8942, 0.9056, 0.5456], ["O", 0.4648, 0.1316, 0.7788], ["O", 0.202, 0.3988, 0.7893], ["O", 0.2837, 0.0227, 0.5729], ["O", 0.8877, 0.5503, 0.8049], ["O", 0.2499, 0.7636, 0.8025], ["Hf", 0.1071, 0.8389, 0.8375], ["Hf", 0.6124, 0.1203, 0.8239], ["O", 0.4957, 0.2426, 0.5817], ["Hf", 0.5187, 0.4249, 0.8292], ["O", 0.5268, 0.7474, 0.5638], ["Hf", 0.4095, 0.4693, 0.7055], ["O", 0.0198, 0.4855, 0.898], ["O", 0.1883, 0.8266, 0.7043], ["O", 0.754, 0.1632, 0.6573], ["O", 0.3051, 0.2916, 0.5112], ["O", 0.7863, 0.5541, 0.9403], ["O", 0.0473, 0.4245, 0.6807], ["O", 0.0358, 0.8068, 0.5657], ["O", 0.8016, 0.1892, 0.8234], ["O", 0.6701, 0.5379, 0.8297], ["Hf", 0.7979, 0.3807, 0.8021], ["O", 0.504, 0.667, 0.9568], ["Hf", 0.1378, 0.4237, 0.6223], ["Hf", 0.1116, 0.0162, 0.7093], ["O", 0.4731, 0.9662, 0.5012], ["O", 0.249, 0.0096, 0.7575]]}, "structure_after_r2scan": {"lattice_angstrom": [[10.99, 0.0, 0.0], [0.0, 10.99, 0.0], [0.0, 0.0, 30.046]], "sites_fractional": [["Si", 0.0209, 0.0422, 0.4526], ["Si", 0.2378, 0.2328, 0.4634], ["Si", 0.0221, 0.5269, 0.4642], ["Si", 0.2325, 0.7322, 0.4605], ["Si", 0.527, 0.0277, 0.4558], ["Si", 0.7308, 0.2281, 0.4509], ["Si", 0.5233, 0.5267, 0.461], ["Si", 0.7332, 0.7306, 0.4612], ["Ge", 0.1272, 0.3781, 0.4183], ["Si", 0.3783, 0.1331, 0.4143], ["Ge", 0.1236, 0.8777, 0.4155], ["Si", 0.3786, 0.63, 0.4154], ["Ge", 0.6164, 0.3772, 0.4129], ["Si", 0.8791, 0.1352, 0.4062], ["Ge", 0.6281, 0.8743, 0.4141], ["Si", 0.8805, 0.6296, 0.4164], ["Si", 0.0054, 0.2604, 0.3651], ["Ge", 0.2553, 0.0021, 0.3673], ["Si", 0.9997, 0.7514, 0.3673], ["Ge", 0.2534, 0.502, 0.3679], ["Si", 0.4965, 0.252, 0.3654], ["Ge", 0.7535, 0.9989, 0.3649], ["Si", 0.4997, 0.7522, 0.3669], ["Ge", 0.7544, 0.5019, 0.3676], ["Si", 0.1236, 0.1264, 0.3201], ["Si", 0.3764, 0.3736, 0.3201], ["Si", 0.1236, 0.6264, 0.3201], ["Si", 0.3764, 0.8736, 0.3201], ["Si", 0.6236, 0.1264, 0.3201], ["Si", 0.8764, 0.3736, 0.3201], ["Si", 0.6236, 0.6264, 0.3201], ["Si", 0.8764, 0.8736, 0.3201], ["Si", 0.9986, 0.0014, 0.2753], ["Si", 0.2514, 0.2486, 0.2753], ["Si", 0.9986, 0.5014, 0.2753], ["Si", 0.2514, 0.7486, 0.2753], ["Si", 0.4986, 0.0014, 0.2753], ["Si", 0.7514, 0.2486, 0.2753], ["Si", 0.4986, 0.5014, 0.2753], ["Si", 0.7514, 0.7486, 0.2753], ["Ge", 0.1236, 0.3736, 0.2296], ["Si", 0.3764, 0.1264, 0.2296], ["Ge", 0.1236, 0.8736, 0.2296], ["Si", 0.3764, 0.6264, 0.2296], ["Ge", 0.6236, 0.3736, 0.2296], ["Si", 0.8764, 0.1264, 0.2296], ["Ge", 0.6236, 0.8736, 0.2296], ["Si", 0.8764, 0.6264, 0.2296], ["Si", 0.9986, 0.2486, 0.1829], ["Ge", 0.2514, 0.0014, 0.1829], ["Si", 0.9986, 0.7486, 0.1829], ["Ge", 0.2514, 0.5014, 0.1829], ["Si", 0.4986, 0.2486, 0.1829], ["Ge", 0.7514, 0.0014, 0.1829], ["Si", 0.4986, 0.7486, 0.1829], ["Ge", 0.7514, 0.5014, 0.1829], ["Si", 0.1236, 0.1264, 0.1372], ["Si", 0.3764, 0.3736, 0.1372], ["Si", 0.1236, 0.6264, 0.1372], ["Si", 0.3764, 0.8736, 0.1372], ["Si", 0.6236, 0.1264, 0.1372], ["Si", 0.8764, 0.3736, 0.1372], ["Si", 0.6236, 0.6264, 0.1372], ["Si", 0.8764, 0.8736, 0.1372], ["Si", 0.9988, 0.0009, 0.0928], ["Si", 0.2475, 0.2474, 0.0896], ["Si", 0.003, 0.4934, 0.0899], ["Si", 0.2504, 0.7503, 0.0916], ["Si", 0.5016, 0.9939, 0.0944], ["Si", 0.7499, 0.2533, 0.0914], ["Si", 0.4981, 0.5048, 0.0907], ["Si", 0.7476, 0.7475, 0.0918], ["Ge", 0.1107, 0.3539, 0.037], ["Si", 0.3857, 0.1204, 0.0496], ["Ge", 0.1191, 0.8782, 0.0446], ["Si", 0.3873, 0.6414, 0.0455], ["Ge", 0.6215, 0.3752, 0.0418], ["Si", 0.8725, 0.1217, 0.0488], ["Ge", 0.6115, 0.8617, 0.0459], ["Si", 0.879, 0.6286, 0.0469], ["Si", 0.9655, 0.2199, 0.9901], ["Ge", 0.2709, 0.9891, 0.0009], ["Si", 0.0171, 0.7297, 0.0008], ["Ge", 0.244, 0.5141, 0.0069], ["Si", 0.5271, 0.213, 0.0023], ["Ge", 0.7331, 0.0036, 0.0058], ["Si", 0.4825, 0.787, 0.9863], ["Ge", 0.7626, 0.507, 0.9948], ["O", 0.5, 0.9998, 0.5942], ["O", 0.3518, 0.2921, 0.7242], ["O", 0.2125, 0.0488, 0.654], ["O", 0.5368, 0.897, 0.9496], ["Hf", 0.3705, 0.9094, 0.9039], ["O", 0.6594, 0.0983, 0.744], ["O", 0.6336, 0.9431, 0.8116], ["O", 0.2637, 0.7358, 0.902], ["O", 0.8, 0.9593, 0.5998], ["O", 0.5079, 0.8118, 0.8736], ["O", 0.9969, 0.7502, 0.9479], ["O", 0.4045, 0.4836, 0.7724], ["Hf", 0.8506, 0.5782, 0.8766], ["O", 0.852, 0.3069, 0.7383], ["Hf", 0.6152, 0.1362, 0.6052], ["O", 0.5535, 0.3933, 0.698], ["Hf", 0.6112, 0.6135, 0.5871], ["Hf", 0.8473, 0.3784, 0.545], ["O", 0.9328, 0.7007, 0.6957], ["Hf", 0.6785, 0.8924, 0.9053], ["O", 0.802, 0.302, 0.4892], ["Hf", 0.7831, 0.2329, 0.8979], ["O", 0.4857, 0.7804, 0.7751], ["O", 0.6058, 0.3077, 0.7851], ["Hf", 0.1201, 0.0981, 0.9006], ["O", 0.7815, 0.9195, 0.9581], ["O", 0.1289, 0.1304, 0.4725], ["O", 0.1272, 0.6321, 0.4817], ["O", 0.4731, 0.4771, 0.5083], ["O", 0.2589, 0.7911, 0.5943], ["O", 0.0078, 0.9082, 0.6533], ["O", 0.4499, 0.0662, 0.8752], ["O", 0.9764, 0.3211, 0.5941], ["O", 0.4491, 0.4273, 0.8938], ["O", 0.8548, 0.2785, 0.9597], ["O", 0.4652, 0.9142, 0.7094], ["O", 0.7169, 0.7067, 0.6301], ["Hf", 0.4057, 0.2402, 0.898], ["Hf", 0.1356, 0.9343, 0.6038], ["O", 0.3681, 0.2838, 0.83], ["O", 0.2653, 0.5169, 0.9458], ["Hf", 0.8368, 0.8248, 0.654], ["O", 0.7408, 0.7354, 0.8708], ["O", 0.7937, 0.398, 0.8681], ["Hf", 0.1642, 0.6706, 0.559], ["O", 0.0105, 0.6979, 0.8661], ["O", 0.9956, 0.9901, 0.8565], ["O", 0.2132, 0.261, 0.9001], ["O", 0.2525, 0.4982, 0.6655], ["Hf", 0.5921, 0.7144, 0.8225], ["Hf", 0.8226, 0.1347, 0.714], ["O", 0.4794, 0.5009, 0.6024], ["O", 0.9907, 0.824, 0.7844], ["O", 0.7338, 0.5022, 0.5609], ["O", 0.0875, 0.6129, 0.6193], ["O", 0.9663, 0.2118, 0.8823], ["Hf", 0.1169, 0.6242, 0.9186], ["Hf", 0.2542, 0.5769, 0.7934], ["Hf", 0.3269, 0.8386, 0.7422], ["Hf", 0.6177, 0.9029, 0.7451], ["Hf", 0.9597, 0.1295, 0.8158], ["Hf", 0.9039, 0.1512, 0.6107], ["O", 0.2173, 0.9542, 0.8696], ["O", 0.1165, 0.6173, 0.992], ["O", 0.2092, 0.5271, 0.8579], ["Hf", 0.1299, 0.6404, 0.689], ["O", 0.9704, 0.3296, 0.8078], ["O", 0.637, 0.1269, 0.9834], ["O", 0.0119, 0.0444, 0.5748], ["Hf", 0.4078, 0.8813, 0.5526], ["O", 0.7634, 0.9234, 0.7], ["O", 0.4458, 0.259, 0.9614], ["O", 0.9313, 0.998, 0.4922], ["O", 0.6324, 0.6246, 0.4728], ["O", 0.7102, 0.0617, 0.8866], ["Hf", 0.0412, 0.3682, 0.7415], ["Hf", 0.3844, 0.3909, 0.5575], ["Hf", 0.1115, 0.3638, 0.855], ["O", 0.0454, 0.1233, 0.9618], ["O", 0.5901, 0.2607, 0.8719], ["Hf", 0.5258, 0.2247, 0.7216], ["O", 0.4941, 0.1555, 0.66], ["O", 0.9732, 0.4828, 0.5128], ["O", 0.7847, 0.7858, 0.5083], ["O", 0.7223, 0.7463, 0.767], ["O", 0.7634, 0.2138, 0.5719], ["O", 0.4356, 0.6063, 0.8393], ["Hf", 0.8977, 0.6919, 0.7616], ["O", 0.3066, 0.6458, 0.7255], ["O", 0.9719, 0.1347, 0.6725], ["O", 0.1235, 0.2091, 0.734], ["O", 0.0827, 0.577, 0.7519], ["O", 0.948, 0.0514, 0.7543], ["O", 0.271, 0.0444, 0.9437], ["O", 0.2612, 0.2937, 0.6089], ["O", 0.2276, 0.4989, 0.5646], ["Hf", 0.2748, 0.1925, 0.7781], ["O", 0.6365, 0.1237, 0.4711], ["Hf", 0.3951, 0.5976, 0.9062], ["O", 0.1405, 0.1711, 0.8275], ["Hf", 0.3467, 0.134, 0.616], ["O", 0.2787, 0.7733, 0.5105], ["O", 0.3424, 0.8477, 0.9788], ["Hf", 0.8864, 0.9024, 0.543], ["O", 0.4488, 0.1212, 0.7757], ["O", 0.1835, 0.3907, 0.7881], ["O", 0.2737, 0.021, 0.5706], ["O", 0.8746, 0.5506, 0.8048], ["O", 0.2345, 0.7615, 0.801], ["Hf", 0.0952, 0.8361, 0.8377], ["Hf", 0.5927, 0.119, 0.8236], ["O", 0.4828, 0.2395, 0.5784], ["Hf", 0.4989, 0.4217, 0.8275], ["O", 0.5212, 0.7465, 0.5592], ["Hf", 0.3948, 0.4678, 0.7059], ["O", 0.0089, 0.4812, 0.8976], ["O", 0.1741, 0.8237, 0.7016], ["O", 0.7437, 0.1618, 0.6545], ["O", 0.2957, 0.288, 0.5082], ["O", 0.7784, 0.5524, 0.94], ["O", 0.039, 0.4361, 0.6802], ["O", 0.0287, 0.8038, 0.562], ["O", 0.7826, 0.1903, 0.8224], ["O", 0.6506, 0.5295, 0.819], ["Hf", 0.7789, 0.3806, 0.8004], ["O", 0.5002, 0.6668, 0.9538], ["Hf", 0.1287, 0.4237, 0.6202], ["Hf", 0.0983, 0.0146, 0.7067], ["O", 0.4662, 0.9645, 0.4989], ["O", 0.2331, 0.0055, 0.7554]]}, "definitions": "The barrier for holes is the channel's valence edge less the insulator's, and that for electrons is the insulator's conduction edge less the channel's. By our own rule, the glass's valence edge passes over one filled level for every 20 anions, which in oxides usually puts it 0.2 to 0.7 eV under the highest, and with nitrogen can put it further. Its conduction edge passes over up to as many empty levels that are spread over fewer than ten atoms.", "run_times": ["r²SCAN and HSE06 on the channel's crystal in our DFT code (8 atoms): 120 s on 16 vCPUs (Intel Xeon).", "melt, quench and vibrations of the glass with PET-MAD, 6 runs (99 atoms): 858 to 1,550 s each on 4 vCPUs (AMD EPYC, Intel Xeon).", "r²SCAN relaxation of the glass in our DFT code, 6 runs (99 atoms): 121 to 575 s each on 16 vCPUs (AMD EPYC, Intel Xeon).", "levels of the glass in our DFT code, once with HSE06 and twice with dielectric-dependent PBE0, 6 runs (99 atoms): 457 to 883 s each on 16 vCPUs (AMD EPYC, Intel Xeon).", "melt and quench of the insulator on the channel with PET-MAD, 10 runs (218 atoms): 655 to 1,223 s each on 16 vCPUs (AMD EPYC, Intel Xeon).", "r²SCAN relaxation of the stack in our DFT code, 10 runs (218 atoms): 172 to 884 s each on 16 vCPUs (AMD EPYC, Intel Xeon)."]}